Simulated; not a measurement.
{"formula": "Ba4ZnPu3O12", "space_group": "P-1", "property": "magnetic ground state among collinear orders", "method": {"name": "r²SCAN", "program": "dft", "known_error": "On compounds of Ce, Yb and the actinides in our tests, it told rightly whether a magnet has a net moment or is an antiferromagnet in 29 of 41, and gave moments to 30 of 43 that have no magnetic order."}, "notes": ["The moments are spins alone, and a site's is that within a sphere whose radius is about 0.4 of its atom's shortest bond.", "A label such as Pu2 counts that element's sites, in the structure's order.", "The values with spin–orbit coupling rest on a further run, with no atom moved and the spins started along c. All the others leave it out. A small change in an actinide's spin doesn't show that the coupling matters little.", "The crystal's structure is within 0.1 Å of space group C2/m.", "A partly filled 5f shell has several states in r²SCAN, and a calculation can end in one that is up to 0.1 eV per atom above the lowest, with another gap and another ranking of the magnetic orders. An order of the 5f electrons can distort a crystal far more here than it really does: in our tests it strained a cubic one by 3.5%.", "The moments on plutonium are the spins alone, without the orbital moment, which opposes the spin and is usually as large or larger. The real moments on plutonium, and their order, may be quite different, or they may vanish.", "r²SCAN puts the filled 5f levels of plutonium too high and the empty ones too low, so the real gap may be much wider than r²SCAN's, as it was by 1.5 to 2 eV in our tests of three dioxides.", "With spin–orbit coupling a gap in r²SCAN is usually too narrow, so it needn't be nearer the real one than the gap without."], "caution": "Some of these results are doubtful; see the notes after them.", "structure": {"cell": {"a": 7.439, "b": 7.447, "c": 7.448, "alpha": 109.47, "beta": 108.14, "gamma": 110.6}, "sites": [["Ba", "1a", 0, 0, 0], ["Ba", "1e", 0.5, 0.5, 0], ["Ba", "1f", 0.5, 0, 0.5], ["Ba", "1g", 0, 0.5, 0.5], ["Zn", "1b", 0, 0, 0.5], ["Pu", "1c", 0, 0.5, 0], ["Pu", "1d", 0.5, 0, 0], ["Pu", "1h", 0.5, 0.5, 0.5], ["O", "2i", 0.0352, 0.2999, 0.7635], ["O", "2i", 0.2438, 0.2131, 0.4727], ["O", "2i", 0.2449, 0.4953, 0.2448], ["O", "2i", 0.2531, 0.7961, 0.0493], ["O", "2i", 0.2616, 0.999, 0.7649], ["O", "2i", 0.459, 0.7131, 0.7536]], "relaxed_in": "r²SCAN", "starting_structure": "a calculated one from the Alexandria database"}, "values": {"magnetic_order": "antiferromagnetic", "kind_of_order_is_decided_in_this_method": false, "net_moment_μB_per_formula_unit": 0.0, "site_moments_μB": {"Pu2": [2.75, -2.75], "Pu3": [3.48, -3.48], "Pu1": [2.73, -2.73], "O3": [0.04, -0.04], "O6": [0.05, -0.05], "O5": [0.07, -0.07], "O1": [0.07, -0.07]}, "with_spin_orbit": {"sizes_of_spin_moments_μB": {"Pu": {"from": 2.53, "to": 3.3}}}, "without_it_on_the_same_k_points": {"sizes_of_spin_moments_μB": {"Pu": {"from": 2.73, "to": 3.48}}}, "list_of_orders": [{"order": "spins opposed in 2/3 of the Pu–Pu pairs at 4.30 Å", "energy_meV_per_magnetic_atom": -25}, {"order": "the ground state's order (spins opposed in 1/3 of the Pu–Pu pairs at 4.30 Å)", "energy_meV_per_magnetic_atom": -13.7}, {"order": "spins opposed in all of the Pu–Pu pairs at 4.30 Å", "energy_meV_per_magnetic_atom": -3.8}, {"order": "parallel spins", "energy_meV_per_magnetic_atom": 0}]}, "ground_state": {"method": "r²SCAN", "program": "dft", "energy_above_hull_meV_per_atom": 19}, "notes_on_the_results": {"notes": ["By their coarse meshes of k-points, the list's energies can be several meV off.", "The crystal's relaxation began in space group Im-3m with 20 atoms in the primitive cell, and didn't keep that symmetry.", "The magnetic order is undecided, since the states that were compared may fill their orbitals differently. The values are for the one that ends lowest. Spins are opposed in all of the Pu1–Pu2 pairs at 4.24 Å and in none of the Pu2–Pu3 pairs at 4.30 Å. The spins form alternating (1 1 −1) layers, 4.2 Å apart. In the usual cubic axes of the undistorted crystal, they are (100) layers. The pairs that O bridges at over 140° are Pu–O–Pu at 4.24 Å (159°), all opposed; and Pu–O–Pu at 4.30 Å (162°) and 4.37 Å (179°), all parallel.", "This is the lowest state found from 18 collinear starts. The list's distances and energies, per Pu, are from rougher runs with fewer k-points, on one structure from earlier in the search, far from the final one. With the two compared states relaxed and with the full k-points, this state lies 66 meV per Pu below parallel spins. The order that is lowest in the list ends 43 meV per Pu above this one. The list leaves out further states, from +0.5 up.", "This order ends lower than in the list, after a relaxation that strains the crystal by up to 1.6% and shifts atoms by up to 0.27 Å.", "The starting structure's symmetry leaves electrons in a partly filled degenerate level, so strains that split it were tried too, and led to this state. Parallel spins weren't found with it split alike, so the difference between the two isn't a coupling of spins alone.", "Spin–orbit coupling, which the search of orders leaves out, splits an f shell's levels by itself, so the real crystal may gain nothing by distorting.", "The ground state's band edges weren't searched for again with spin–orbit coupling, so its gap with that may be too wide."]}}